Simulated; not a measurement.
{"formula": "CrMnRu2", "space_group": "Amm2", "property": "relaxed structure and formation energy", "method": {"name": "r²SCAN", "program": "dft", "known_error": "On magnetic metals in our tests, it missed measured formation enthalpies by 0.08 eV per atom and volumes by 2% on average. Its competing phases and elements may have used any of our builds. Put on one zero, their energies agreed within 0.13 meV per atom in nine of ten, but about one magnetic run in fifty ended in another state."}, "notes": ["A learned potential took the relaxation's first steps, and DFT finished it. No distortion of lower symmetry was looked for, except any that an order of spins or orbitals brings, so the crystal may be unstable against one.", "The hull is built from a list of measured and predicted phases of these elements, in the same method. Most of those were relaxed by a learned potential and then loosely by DFT, which in a few left the potential's cell as it was.", "In our tests the cohesive energies of 22 transition metals missed by 0.4 eV per atom on average, and a compound carries its elements' errors in proportion.", "The states at the Fermi level are averaged over about 0.1 eV.", "A label such as Ru1 counts that element's sites, in the structure's order.", "r²SCAN puts the magnetic metals Cr, Fe and Co too low in energy beside many of their compounds, so one that has been made can seem unstable, most of all where that element is among its competing phases. In our tests, the formation energies of CoSb, Co₂P, Zr₂Co, HfCo₂, FeGe, FeSi and Cr₃Si lay about 0.1 to 0.2 eV per atom above measured ones, but those of Pt's alloys with Cr or Fe (CrPt₃, FePt, FePt₃ and Fe₃Pt) lay about as far below.", "r²SCAN can give a metal moments that are too large, or that the real one lacks, and can choose the wrong order."], "caution": "Some of these results are doubtful; see the notes after them.", "values": {"formation_energy_eV_per_atom": 0.064, "energy_above_hull_meV_per_atom": 141, "cohesive_energy_eV_per_atom": 4.76, "band_gap_eV": 0.0, "states_at_fermi_level_per_eV_per_atom": 0.67, "unenhanced_sommerfeld_coefficient_mJ_per_K2_per_mol_of_atoms": 1.58, "density_g_per_cm3": 9.63, "volume_Å3_per_atom": 13.32, "magnetic_order": "antiferromagnetic", "kind_of_order_is_decided_in_this_method": true, "net_moment_μB_per_formula_unit": 0.0, "dimensions_of_bonding": 3, "is_polar": true, "nearest_neighbours_Å": {"Cr–Mn": 2.41, "Mn–Ru": 2.48, "Cr–Ru": 2.49}, "neighbours": {"Cr": "2 Mn at 2.41 Å, 7 Ru (1 at 2.49, 4 at 2.69 and 2 at 2.77 Å) and 2 Cr at 2.66 Å", "Mn": "2 Cr at 2.41 Å, 7 Ru (1 at 2.48, 4 at 2.68 and 2 at 2.78 Å) and 2 Mn at 2.66 Å", "Ru1": "3 Cr (1 at 2.49 and 2 at 2.77 Å), 6 Ru (2 at 2.66 and 4 at 2.78 Å) and 4 Mn at 2.68 Å", "Ru2": "3 Mn (1 at 2.48 and 2 at 2.78 Å), 6 Ru (2 at 2.66 and 4 at 2.78 Å) and 4 Cr at 2.69 Å"}, "lowest_mixture_of_other_formulas": [{"formula": "CrMn2Ru", "space_group": "Fm-3m", "share_of_atoms": 0.5, "formation_energy_eV_per_atom": -0.155, "structure_is_by_analogy": true}, {"formula": "Ru", "share_of_atoms": 0.375}, {"formula": "Cr", "share_of_atoms": 0.125}], "energy_above_that_mixture_meV_per_atom": 141}, "structure": {"cell": {"a": 4.063, "b": 2.662, "c": 9.849}, "sites": [["Cr", "2a", 0, 0, 0], ["Mn", "2b", 0.5, 0, 0.131], ["Ru", "2a", 0, 0, 0.7468], ["Ru", "2b", 0.5, 0, 0.3832]], "relaxed_in": "r²SCAN", "before_relaxation": {"source": "a calculated one from the Alexandria database", "space_group": "Amm2", "cell": {"a": 3.98, "b": 2.66, "c": 9.564}, "sites": [["Cr", "2a", 0, 0, 0], ["Mn", "2b", 0.5, 0, 0.1186], ["Ru", "2a", 0, 0, 0.7314], ["Ru", "2b", 0.5, 0, 0.3859]]}}, "notes_on_the_results": {"notes": ["The formation energy is relative to antiferromagnetic bcc Cr, antiferromagnetic δ-Mn (lower in r²SCAN than its usual form) and hcp Ru.", "Another structure of this formula, one built by analogy with a form of VMnRu₂, in space group Fm-3m, lies 31 meV per atom below the crystal. That structure has a formation energy of 0.033 eV per atom and 13.4 Å³ per atom, and is listed with 4 atoms in its primitive cell. On its own mesh of k-points, that structure's gap is zero in r²SCAN.", "In its magnetic order, a distortion strains the crystal by up to 0.3% and shifts atoms by up to 0.07 Å, which is averaged out in the structure that is given."]}, "run_times": {"relaxation_and_ground_state": ["The learned potential PET-OMat, first guess at the structure, which DFT may not use (4 atoms): 7 s on 4 vCPUs (Intel Xeon).", "r²SCAN single point (4 atoms, 200 k-points, spin-polarised): 1.7 min on 4 vCPUs (Intel Xeon).", "r²SCAN relaxation, 7 runs (spin-polarised): from 17 s (8 atoms, 350 k-points, 6 steps) to 80 s (4 atoms, 3,888 k-points, 6 steps) on 16 vCPUs, summing to 4.1 min.", "r²SCAN single point, 7 runs (spin-polarised, light settings): from 17 s (4 atoms, 960 k-points) to 58 s (8 atoms, 400 k-points) on 4 vCPUs (Intel Xeon), summing to 3.3 min.", "r²SCAN single point, 8 runs (spin-polarised): from 13 s (8 atoms, 400 k-points, light settings) to 59 s (8 atoms, 480 k-points, light settings) on 16 vCPUs (Intel Xeon), summing to 4.3 min.", "r²SCAN single point with band energies (8 atoms, 780 k-points, bands at 567 k-points, spin-polarised): 61 s on 16 vCPUs (Intel Xeon).", "Together these used 2.9 vCPU-hours."]}}